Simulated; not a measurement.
{"formula": "Rb3Tl3BaI8", "space_group": "R-3m", "property": "electric field gradients and quadrupole couplings", "method": {"name": "r²SCAN+rVV10", "program": "dft", "known_error": "In our tests on 74 crystals, 83 quadrupole couplings of various elements lay typically 10% from the measured ones, and within 25% four times in five, though small ones can be far off."}, "notes": ["The gradients are for atoms at rest. Vzz is the tensor's principal value of largest size. A coupling is the size of eQVzz/h, for the isotope's tabulated quadrupole moment Q (Stone, IAEA, INDC(NDS)-0833, 2021). A site's number counts its element's sites in the structure's order.", "Spin–orbit coupling is left out, which can move the gradients at and beside Tl and I. In our tests it moved some heavy elements' by next to nothing, and Bi's in Bi₂Se₃ by over half.", "We haven't compared a gradient at Tl with measurement, so the known error doesn't cover it.", "The remaining notes are on the crystal's structure and ground state.", "Without spin–orbit coupling, the gap in r²SCAN+rVV10 of a halide of Tl or Pb is typically about 10% too narrow.", "With spin–orbit coupling a gap in r²SCAN+rVV10 is usually too narrow, so it needn't be nearer the real one than the gap without."], "caution": "Some of these results are doubtful; see the notes after them.", "values": {"sites": {"Rb": {"Vzz_1e21_V_per_m2": -1.08, "asymmetry": 0.17, "isotope": "87Rb", "quadrupole_coupling_size_MHz": 3.48, "highest_NQR_line_MHz": 1.75}, "Tl": {"Vzz_1e21_V_per_m2": -0.93, "asymmetry": 0.82}, "Ba": {"Vzz_1e21_V_per_m2": 0.41, "asymmetry": 0.0, "isotope": "137Ba", "quadrupole_coupling_size_MHz": 2.35, "highest_NQR_line_MHz": 1.17}, "I1": {"Vzz_1e21_V_per_m2": 1.79, "asymmetry": 0.0, "Vzz_axis": "along c", "isotope": "127I", "quadrupole_coupling_size_MHz": 29.7, "highest_NQR_line_MHz": 8.91}, "I2": {"Vzz_1e21_V_per_m2": -4.05, "asymmetry": 0.44, "Vzz_axis": "towards a neighbouring Ba", "isotope": "127I", "quadrupole_coupling_size_MHz": 67.3, "highest_NQR_line_MHz": 19.5}}}, "structure": {"cell": {"a": 9.943, "c": 25.401}, "sites": [["Rb", "9d", 0.5, 0, 0.5], ["Tl", "9e", 0.5, 0, 0], ["Ba", "3a", 0, 0, 0], ["I", "6c", 0, 0, 0.2537], ["I", "18h", 0.1637, 0.8363, 0.0777]], "relaxed_in": "r²SCAN+rVV10", "starting_structure": "a calculated one from the Alexandria database"}, "ground_state": {"method": "r²SCAN+rVV10", "program": "dft", "energy_above_hull_meV_per_atom": 42, "magnetic_order": "none"}, "notes_on_the_results": {"notes": ["By Löwdin's projections, I1's p orbital along the axis of Vzz holds 1.83 electrons, and the two across it 1.83 each on average; I2's p orbital along the axis of Vzz holds 1.84 electrons, and the two across it 1.81 each on average. These counts move charge from anions to cations, so they compare only between sites with like neighbours, and to about 0.03 electron. In our tests an imbalance of under 0.2 electron followed the gradient poorly.", "Where the asymmetry is near 1, Vzz's sign and axis say little."]}, "run_times": {"this_property": ["r²SCAN+rVV10 single point with electric field gradients (15 atoms, 4×4×4 k-mesh): 75 s on 4 vCPUs (Intel Xeon).", "r²SCAN+rVV10 single point (15 atoms, 4×4×4 k-mesh): 65 s on 4 vCPUs (Intel Xeon).", "Together these used 9.3 vCPU-minutes."]}}